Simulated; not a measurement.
{"formula": "Hf2Fe3Ge", "space_group": "P6_3/mmc", "property": "Bader charges", "method": {"name": "r²SCAN, with Bader's analysis of the density", "program": "our DFT code", "known_error": "In our tests on over 100 crystals, our DFT code's and VASP's mean charges of an element differed by 0.01 e in the median, and by about 0.3 e at most, in perchlorates, where our DFT code's match a calculation with all the electrons."}, "notes": ["A Bader charge is not an oxidation state: in a salt it's usually smaller, and in an alloy it also counts how the atoms share the space.", "Our own script averages the atoms' charges, and gives any maximum of the density on a bond between two like atoms of a non-metal or metalloid to those atoms.", "Electrons between the atoms, as in an electride, count as an atom's unless the density has a maximum there.", "The values leave out spin–orbit coupling.", "The remaining notes are on the crystal's structure and ground state.", "r²SCAN puts the magnetic metals Cr, Fe and Co too low in energy beside many of their compounds, so one that has been made can seem unstable, most of all where that element is among its competing phases.", "r²SCAN can give a metal moments that are too large, or that the real one lacks, and can choose the wrong order."], "values": {"mean_charges_e": {"Hf": 1.35, "Fe": -0.56, "Ge": -1.0}, "mean_basin_volumes_Å3": {"Hf": 14.2, "Fe": 14.0, "Ge": 17.2}}, "structure": {"cell": {"a": 4.972, "c": 8.184}, "sites": [["Hf", "4f", "1/3", "2/3", 0.0652], ["Fe", "6h", 0.8282, 0.6564, 0.25], ["Ge", "2a", 0, 0, 0]], "relaxed_in": "r²SCAN", "starting_structure": "a calculated one from the Open Quantum Materials Database"}, "ground_state": {"method": "r²SCAN", "program": "our DFT code", "energy_above_hull_meV_per_atom": 11, "magnetic_order": "ferromagnetic"}, "run_times": {"this_property": ["Our DFT code, r²SCAN single point with Bader charges (12 atoms, 600 k-points, spin-polarised): 36 s on 16 vCPUs (AMD EPYC)."]}}